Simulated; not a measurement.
{"formula": "CsSrHgI5", "space_group": "C2/c", "property": "orbital make-up of the electronic states", "method": {"name": "r²SCAN+rVV10, with Löwdin's projections of the states", "program": "our DFT code", "known_error": "In our tests on 61 crystals, our DFT code and VASP agreed within 0.05 eV on a centre and 1 point on a share nine times in ten, but another choice of orbitals often changes a share by 10 to 60% of itself, and typically moves a centre by 0.1 eV, or by 0.3 for an early metal's d and 0.7 for a metal's p."}, "notes": ["Our DFT code projects the states on free atoms' orbitals, made orthogonal by Löwdin's method, and our own script averages over energy, so counts and shares are approximate.", "A shell's centre is the mean energy of the middle 80% of its filled states, over all its element's atoms, and its marks are the means around their 10% and 90% points. Its count includes its share of the bonds, so a formally empty shell has one too.", "Energies are from the valence-band top, and states are counted down to −17 eV. A shell may have gaps between its marks, so its centre is a mean and needn't be a level. Weight in a distant band can pull a mark far out, and the centre too.", "The shares of the highest filled and the lowest empty state are means over any states that are degenerate with them. Those within 0.3 eV can differ, since a flatter band nearby can outweigh that state.", "The empty d shell of Sr is projected on for the shares, and not for the counts.", "The empty d shell of Cs isn't projected on, so the other atoms' shares take in part of that weight.", "The d shell of Sr is wide enough to take in part of the neighbours' states, so its weight in the filled states can be too high.", "These states are calculated without spin–orbit coupling, which would split Cs 5p, Hg 5d and I 5p.", "The remaining notes are on the crystal's structure and ground state.", "The gap of a halide in r²SCAN+rVV10 is typically 25 to 35% too narrow, by our tests.", "With spin–orbit coupling a gap in r²SCAN+rVV10 is usually too narrow, so it needn't be nearer the real one than the gap without."], "caution": "Some of these results are doubtful; see the notes after them.", "values": {"filled_shells": {"Cs 5p": {"electrons_per_atom": 6.0, "centre_eV": -7.14, "lower_mark_eV": -7.2, "upper_mark_eV": -7.1}, "Hg 5d": {"electrons_per_atom": 10.0, "centre_eV": -5.86, "lower_mark_eV": -6.0, "upper_mark_eV": -5.2}, "I 5p": {"electrons_per_atom": 5.6, "centre_eV": -1.02, "lower_mark_eV": -2.4, "upper_mark_eV": -0.3}}, "shares_within_0.3_eV_of_the_valence_band_top_percent": {"I 5p": 95, "Hg 5d": 2, "Sr 4d": 1, "the rest": 1}, "shares_within_0.3_eV_of_the_conduction_band_bottom_percent": {"I 5p": 36, "Sr 4d": 7, "the rest": 56}, "shares_of_the_highest_filled_state_percent": {"I 5p": 97, "Hg 5d": 2, "the rest": 1}, "shares_of_the_lowest_empty_state_percent": {"I 5p": 31, "Sr 4d": 9, "the rest": 61}}, "structure": {"cell": {"a": 10.524, "b": 13.907, "c": 11.364, "beta": 112.77}, "sites": [["Cs", "4e", 0, 0.3622, 0.25], ["Sr", "4a", 0, 0, 0], ["Hg", "4e", 0, 0.6841, 0.25], ["I", "4e", 0, 0.0948, 0.25], ["I", "8f", 0.1277, 0.2148, 0.612], ["I", "8f", 0.1849, 0.4249, 0.9603]], "relaxed_in": "r²SCAN+rVV10", "starting_structure": "a calculated one from the Alexandria database"}, "ground_state": {"method": "r²SCAN+rVV10", "program": "our DFT code", "energy_above_hull_meV_per_atom": 52, "magnetic_order": "none"}, "notes_on_the_results": {"notes": ["The highest energy at which Cs 5p holds most of the states is −7.09 eV, and the next band begins 1.10 eV above that.", "The rest of the states lies in shells that aren't named, such as most elements' outer s, or in no orbital, as between the atoms. At the conduction-band bottom it is so large that the named shells are a poor description. Most metals' empty p shells aren't projected on, so their neighbours' counts and shares take in part of that weight."]}, "run_times": {"this_property": ["Our DFT code, r²SCAN+rVV10 single point with density of states, 2 runs (16 atoms, 48 k-points, 294-point k-mesh for the density of states): 52 to 63 s each on 16 vCPUs (AMD EPYC).", "Of these, the runs added for the analysis of the shells (methods run: r²SCAN+rVV10) used 17 vCPU-minutes.", "Of these, the runs added for the analysis of the band edges (methods run: r²SCAN+rVV10) used 14 vCPU-minutes.", "A calculation may also rest on runs that weren't added for it."]}}